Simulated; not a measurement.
{"formula": "In3ZrSe6", "space_group": "P2_1/m", "property": "orbital make-up of the electronic states", "method": {"name": "r²SCAN+rVV10, with Löwdin's projections of the states", "program": "our DFT code", "known_error": "In our tests on 61 crystals, our DFT code and VASP agreed within 0.05 eV on a centre and 1 point on a share nine times in ten, but another choice of orbitals often changes a share by 10 to 60% of itself, and typically moves a centre by 0.1 eV, or by 0.3 for an early metal's d and 0.7 for a metal's p."}, "notes": ["Our DFT code projects the states on free atoms' orbitals, made orthogonal by Löwdin's method, and our own script averages over energy, so counts and shares are approximate.", "A shell's centre is the mean energy of the middle 80% of its filled states, over all its element's atoms, and its marks are the means around their 10% and 90% points. Its count includes its share of the bonds, so a formally empty shell has one too.", "Energies are from the Fermi level, and states are counted down to −17 eV. A shell may have gaps between its marks, so its centre is a mean and needn't be a level. Weight in a distant band can pull a mark far out, and the centre too.", "Densities of states are of both spins, and are converged to about 5%, except beside narrow peaks and in dips. Those at the Fermi level are averaged over about 0.1 eV, so beside a steep edge they take in its tail.", "The rest of the states lies in shells that aren't named, such as most elements' outer s, or in no orbital, as between the atoms. Most metals' empty p shells aren't projected on, so their neighbours' counts and shares take in part of that weight.", "These states are calculated without spin–orbit coupling, which would split In 5p and Se 4p."], "structure": {"cell": {"a": 11.723, "b": 3.908, "c": 12.571, "beta": 113.94}, "sites": [["In", "2e", 0.0743, 0.25, 0.4494], ["In", "2e", 0.6119, 0.25, 0.3047], ["In", "2e", 0.7968, 0.25, 0.7915], ["Zr", "2e", 0.3152, 0.25, 0.9823], ["Se", "2e", 0.3249, 0.25, 0.5412], ["Se", "2e", 0.3577, 0.25, 0.2355], ["Se", "2e", 0.5058, 0.25, 0.899], ["Se", "2e", 0.7564, 0.25, 0.1938], ["Se", "2e", 0.8585, 0.25, 1.0134], ["Se", "2e", 0.9596, 0.25, 0.7066]], "relaxed_in": "r²SCAN+rVV10", "starting_structure": "a calculated one from the Alexandria database"}, "values": {"filled_shells": {"In 5s": {"electrons_per_atom": 1.1, "centre_eV": -5.65, "lower_mark_eV": -11.3, "upper_mark_eV": -2.0}, "In 5p": {"electrons_per_atom": 1.6, "centre_eV": null, "lower_mark_eV": null, "upper_mark_eV": -1.1}, "Zr 4d": {"electrons_per_atom": 2.7, "centre_eV": null, "lower_mark_eV": null, "upper_mark_eV": -0.8}, "Se 4p": {"electrons_per_atom": 4.5, "centre_eV": -2.47, "lower_mark_eV": -5.1, "upper_mark_eV": -0.7}}, "states_at_the_fermi_level_per_eV_per_atom": 0.22, "mean_states_per_eV_per_atom_in_ranges_from_the_fermi_level": {"−1.5 to 0 eV": 0.67, "−0.3 to 0 eV": 0.3, "0 to 0.3 eV": 0.081, "0 to 1.5 eV": 0.054}, "shares_at_the_fermi_level_percent": {"Se 4p": 77, "In 5p": 8, "In 5s": 7, "Zr 4d": 5, "the rest": 4}, "states_at_the_fermi_level_per_eV_per_atom_of_its_element": {"In 5s": 0.05, "In 5p": 0.057, "Zr 4d": 0.1, "Se 4p": 0.29}}, "ground_state": {"method": "r²SCAN+rVV10", "program": "our DFT code", "energy_above_hull_meV_per_atom": 100, "magnetic_order": "none"}, "notes_on_the_results": {"notes": ["Part of In 5p lies far down, among the s bands, which pull its lower mark down to −13.0 eV, and can pull its centre too, which comes out at −5.15 eV, so neither is given as a value.", "Part of Zr 4d lies far down, among the s bands, which pull its lower mark down to −8.6 eV, and can pull its centre too, which comes out at −2.45 eV, so neither is given as a value.", "Within 1.5 eV of the Fermi level the density of states, per eV and atom and averaged over about 0.1 eV, is highest (1.00) at −1.15 eV. Within 1.5 eV of the Fermi level it is lowest (0.026) at +0.90 eV."]}, "run_times": {"this_property": ["Our DFT code, r²SCAN+rVV10 single point with density of states (20 atoms, 108 k-points, 612-point k-mesh for the density of states): 1.8 min on 16 vCPUs (AMD EPYC)."]}}